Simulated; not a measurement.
{"formula": "AgMg2InSe4", "space_group": "I-42m", "property": "lattice thermal conductivity", "of": {"temperature_K": 300}, "method": {"name": "the phonons' Boltzmann equation with three-phonon, four-phonon and isotope scattering, and wave-like tunnelling between branches, on forces from r²SCAN+rVV10", "program": "The DFT code, phono3py 4.13 and FourPhonon 1.3, with our own scripts for the force constants", "known_error": "In our test of r²SCAN near 300 K on 44 crystals that are bonded in three dimensions, it lay typically 13% above single crystals' measured values and 50% above polycrystals', and one in ten was off by a factor of 2."}, "notes": ["The crystal is taken as perfectly ordered, and any mixing of its elements on one kind of site, as in a solid solution, would usually lower the conductivity, and greatly if their masses differ widely.", "The conductivity is a mean over directions, for the perfect lattice as it is at 0 K, whether or not that survives to this temperature.", "The force constants were fitted to the forces in 140 randomly displaced supercells, with Born charges found by perturbation theory with r²SCAN.", "The strongest bonds set the cubic forces' share, which says little of a loosely held atom.", "The carriers' medians are weighted by the heat that each mode carries, and that of the free path needn't be the product of the other two. These medians follow whichever modes still carry the heat, so more scattering can raise them.", "Branches are counted from the lowest at each wavevector.", "The phonons' mesh has 1,210 wavevectors, and a listed mode's share of the heat is that of all its equivalent wavevectors together. The modes nearest Γ also stand for the longer waves that the mesh misses, so their shares, and those of the lowest frequencies, depend on the mesh. The four-phonon rates are sampled at random, so the lifetime and share of a mode that is scattered mostly that way can be far off.", "Tunnelling between branches is in the conductivity, and is left out of the shares of the heat and of the medians.", "The grains' walls are taken to scatter every phonon. The values by axis within one grain have the bulk crystal's tunnelling.", "Wavevectors q are in the reciprocal axes of the conventional cell.", "The remaining notes are on the crystal's structure and ground state.", "r²SCAN+rVV10 puts Cu's and Ag's filled d levels too high, so such a compound's gap is typically 0.6 to 1.1 eV too narrow, and can close."], "caution": "Some of these results are doubtful; see the notes after them.", "structure": {"cell": {"a": 6.051, "c": 11.708}, "sites": [["Ag", "2a", 0, 0, 0], ["Mg", "4d", 0, 0.5, 0.25], ["In", "2b", 0, 0, 0.5], ["Se", "8i", 0.2457, 0.2457, 0.371]], "relaxed_in": "r²SCAN+rVV10", "starting_structure": "a calculated one from the Alexandria database"}, "values": {"conductivity_W_per_m_K": 2.0, "conductivity_by_axis_W_per_m_K": {"a": 2.1, "b": 2.1, "c": 1.7}, "isotopically_pure_conductivity_W_per_m_K": 2.0, "conductivity_in_100_nm_grains_W_per_m_K": 1.3, "conductivity_by_axis_within_one_100_nm_grain_W_per_m_K": {"a": 1.4, "b": 1.4, "c": 1.1}, "frequency_below_which_heat_is_carried_in_100_nm_grains_cm-1": {"50%": 47, "90%": 103}, "percent_of_heat_by_the_lowest_three_branches_in_100_nm_grains": 49, "lattice_thermal_diffusivity_mm2_per_s": 1.4, "isochoric_heat_capacity_MJ_per_m3_K": 1.45, "heat_carriers": {"median_free_path_nm": 33, "median_speed_km_per_s": 1.7, "median_lifetime_ps": 19, "percent_of_heat_capacity_that_carries_half_the_heat": 0.77}, "frequency_below_which_heat_is_carried_cm-1": {"50%": 26, "90%": 88}, "percent_of_heat_by_frequency_cm-1": {"0 to 20": 38, "20 to 40": 27, "40 to 60": 8, "60 to 80": 13, "80 to 100": 7, "100 to 120": 4, "over 120": 3}, "percent_of_heat_by_branch": {"1": 27, "2": 27, "3": 11, "4": 3, "5": 3, "6": 4, "7 to 24": 24}, "modes_that_carry_the_most_heat": [{"branch": 2, "at": "q = (1/11, 0, 0)", "equivalent_wavevectors": 4, "frequency_cm-1": 10, "speed_km_per_s": 2.0, "lifetime_ps": 320, "percent_of_heat": 7.5}, {"branch": 1, "at": "q = (1/11, 0, 0)", "equivalent_wavevectors": 4, "frequency_cm-1": 10, "speed_km_per_s": 1.9, "lifetime_ps": 200, "percent_of_heat": 4.3}, {"branch": 3, "at": "q = (1/11, 0, 0)", "equivalent_wavevectors": 4, "frequency_cm-1": 19, "speed_km_per_s": 3.6, "lifetime_ps": 42, "percent_of_heat": 3.1}, {"branch": 2, "at": "q = (1/11, 0, 1/5)", "equivalent_wavevectors": 8, "frequency_cm-1": 18, "speed_km_per_s": 2.1, "lifetime_ps": 62, "percent_of_heat": 2.9}, {"branch": 1, "at": "q = (1/11, 0, 1/5)", "equivalent_wavevectors": 8, "frequency_cm-1": 10, "speed_km_per_s": 1.3, "lifetime_ps": 140, "percent_of_heat": 2.8}, {"branch": 2, "at": "q = (1/11, 1/11, 0)", "equivalent_wavevectors": 4, "frequency_cm-1": 17, "speed_km_per_s": 2.2, "lifetime_ps": 93, "percent_of_heat": 2.3}, {"branch": 3, "at": "q = (0, 0, 1/5)", "equivalent_wavevectors": 2, "frequency_cm-1": 21, "speed_km_per_s": 3.5, "lifetime_ps": 53, "percent_of_heat": 2.3}, {"branch": 1, "at": "q = (1/11, 1/11, 1/5)", "equivalent_wavevectors": 8, "frequency_cm-1": 14, "speed_km_per_s": 1.4, "lifetime_ps": 110, "percent_of_heat": 2.2}], "heat_capacity_weighted_anharmonic_linewidth_percent_of_frequency": 2.0, "cubic_forces_at_classical_thermal_displacements_percent_of_harmonic": 23, "four_phonon_percent_of_heat_carrying_phonons_scattering": 29, "tunnelling_percent_of_conductivity": 5}, "ground_state": {"method": "r²SCAN+rVV10", "program": "dft", "energy_above_hull_meV_per_atom": 17, "magnetic_order": "none"}, "notes_on_the_results": {"notes": ["The conductivity would be 46% higher without four-phonon scattering, and 1% lower in the relaxation-time approximation.", "Our own correction for the longest sound waves, which phono3py's mesh samples poorly, gives 14% of the conductivity.", "Tunnelling isn't calculated again for the mean values without four-phonon scattering, with one isotope of each element and in grains, but is held at 0.09 W/(m K).", "By the fitted force constants, the lowest optical mode at Γ is 44 cm⁻¹, moving the atoms mostly perpendicular to c, with 45% of its kinetic energy on Se, 44% on Ag and 11% on Mg; and the lowest mode of the waves that double the cell, at q = (1/2, 1/2, 0), is 31 cm⁻¹, moving the atoms mostly perpendicular to c, with 50% of its kinetic energy on Ag, 32% on Se and 17% on In. Under 40 cm⁻¹ the fit can be off by tens of cm⁻¹, and can hide a weak instability.", "A separate calculation of its harmonic spectrum, by frozen waves, found no imaginary mode at its own wavevectors."]}, "run_times": {"this_property": ["Drawing of randomly displaced supercells: 1 s on 4 vCPUs (AMD EPYC).", "r²SCAN+rVV10 single point, 116 runs: from 8 s (32 atoms, 2×2×2 k-mesh) to 31 s (40 atoms, 12 k-points) on 16 vCPUs (AMD EPYC), summing to 26 min.", "r²SCAN+rVV10 single point, 28 runs (24 atoms): from 17 s (9 k-points) to 28 s (12 k-points) on 4 vCPUs (AMD EPYC), summing to 11 min.", "r²SCAN DFPT permittivity and Born charges with their ground state (8 atoms, 75 k-points, further k-points of its own for the field's response): 56 s on 4 vCPUs (AMD EPYC).", "phono3py and FourPhonon, phonon Boltzmann transport with three-phonon scattering and randomly sampled four-phonon processes, after a fit of force constants to given forces (8 atoms, 1,210 three-phonon q-points): 3.5 min on 16 vCPUs (AMD EPYC).", "Together these used 8.6 vCPU-hours."]}}